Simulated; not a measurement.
{"formula": "KEuGeS4", "space_group": "P2_1", "property": "the optical frequencies, with the atoms that move in each", "method": {"name": "lattice dynamics at Γ, starting from the crystal as relaxed in vdW-DF3-opt2", "program": "VASP 6.6.1", "run_in": "vdW-DF3-opt2", "as_run": ["VASP calculated the vibrations at Γ from displacements in vdW-DF3-opt2, for the relaxed crystal, in its magnetic order."], "in_general": "The harmonic frequencies at the zone centre of the primitive cell are calculated in the ground state's own method and magnetic order, for a metal or an insulator. They leave out the longitudinal shift, anharmonicity and the rest of the zone, so they can't show that a crystal is stable. Against 15 or more crystals' measurements, r²SCAN's and HSE06's highest frequency was typically 2 or 3% off, more if soft. Our DFT code gives the force constants, or VASP the forces on displaced atoms, from which our own scripts take them. The scripts impose the crystal's symmetry and the acoustic sum rule, and find the modes.", "caveats": ["The ground state's runs didn't search the filling of the open d or f shell, so a state of lower energy, perhaps with a gap, may have been missed."]}, "notes": ["VASP calculated the vibrations at Γ from displacements in vdW-DF3-opt2, for the relaxed crystal, in its magnetic order."], "values": {"lowest_optical_vibration_at_Γ_in_cm⁻¹": 65, "highest_vibration_at_Γ_without_the_longitudinal_shift_in_cm⁻¹": 396}, "structure": {"cell": {"a": 6.657, "b": 6.438, "c": 8.609, "beta": 107.89}, "sites": [["K", "2a", 0.2314, 0, 0.4365], ["Eu", "2a", 0.2666, 0.9771, 0.9433], ["Ge", "2a", 0.2765, 0.5104, 0.1851], ["S", "2a", 0.0791, 0.5523, 0.9262], ["S", "2a", 0.0818, 0.5139, 0.3496], ["S", "2a", 0.4747, 0.2576, 0.7682], ["S", "2a", 0.491, 0.2353, 0.2204]], "relaxed_in": "vdW-DF3-opt2", "starting_structure": "a measured one from the Crystallography Open Database"}, "notes_on_the_results": {"notes": ["Optical vibrations at Γ in cm⁻¹, each with the element that has the largest share of its kinetic energy: 65 (49% Eu), 67 (49% Eu), 68 (30% S), 69 (31% Eu), 73 (59% Eu), 81 (73% K), 82 (41% Eu), 88 (41% K), 100 (50% K), 104 (34% S), 105 (44% Eu), 115 (64% S), 118 (65% S), 122 (34% K), 124 (37% Eu), 131 (43% K), 133 (63% K), 136 (59% S), 138 (93% S), 163 (88% S), 169 (92% S), 175 (87% S), 181 (90% S), 186 (90% S), 196 (93% S), 207 (91% S), 208 (83% S), 214 (82% S), 221 (86% S), 223 (92% S), 227 (93% S), 350 (69% S), 350 (70% S), 351 (99% S), 353 (98% S), 369 (69% S), 371 (72% S), 393 (67% S), 396 (68% S).", "Each element's frequency in cm⁻¹, if one of its atoms moved in every primitive cell, all in step, with the other atoms held, as a root mean square over sites and directions: K 103, Eu 98, Ge 232 and S 234. The root mean square of all the frequencies at Γ, with the three acoustic ones as zero, is 205 cm⁻¹."]}, "run_times": {"this_calculation": ["VASP, vdW-DF3-opt2 forces in one displaced cell for Γ phonons, 42 runs (14 atoms, 240 k-points, spin-polarised): 33 to 93 min each on 16 vCPUs, summing to 41 h."]}}